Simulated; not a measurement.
{"formula": "CoSb3", "space_group": "Im-3", "property": "sound speeds, the Debye temperature, and rough estimates of the thermal conductivity", "method": {"name": "Christoffel's equation for sound, starting from the crystal as relaxed in r²SCAN", "program": "dft", "run_in": "r²SCAN", "by_quantity": ["Debye temperature, longitudinal speed of sound, transverse speed of sound: r²SCAN, from the elastic constants"], "in_general": "The elastic constants, from strained cells in the ground state's own method, give the speeds and the Debye temperature. Cahill's model gives the conductivity of a glass, and Slack's formula a rough one for the crystal, with no scattering calculated and the anharmonicity guessed from Poisson's ratio. In our test on 51 measured crystals, with r²SCAN's elastic constants, Slack's was typically off by a factor of 2.6, either way. The ground state's own program gives the stresses. Our own scripts fit the elastic constants to them, and apply the published formulas."}, "values": {"longitudinal_sound_speed_of_a_polycrystal_in_km/s": 4.87, "shear_sound_speed_of_a_polycrystal_in_km/s": 2.95, "Debye_mean_of_the_sound_speeds_in_km/s": 3.25, "highest_sound_speed_in_any_direction_in_km/s": 5.14, "lowest_sound_speed_in_any_direction_in_km/s": 2.75, "acoustic_impedance_of_a_polycrystal_in_MRayl": 37.0, "Debye_temperature_from_the_elastic_constants_in_K": 339, "least_lattice_thermal_conductivity_at_300_K_by_Cahill's_model_in_W/(m_K)": 0.68, "lattice_thermal_conductivity_at_300_K_by_Slack's_formula_in_W/(m_K)": 11.5}, "structure": {"cell": {"a": 9.056}, "sites": [["Co", "8c", 0.25, 0.25, 0.25], ["Sb", "24g", 0, 0.1586, 0.334]], "relaxed_in": "r²SCAN", "starting_structure": "a measured one from the Crystallography Open Database"}, "notes_on_the_results": {"notes": ["Sound, from the elastic constants by the DFT code's r²SCAN: in a polycrystal 4.87 km/s lengthwise and 2.95 in shear, from a bulk modulus of 92.1 GPa, a shear modulus of 65.9 GPa and a density of 7.59 g/cm³. Its acoustic impedance is 37.0 MRayl.", "The three waves' speeds in km/s are 5.14, 2.75 and 2.75 along a. Over all directions they range from 2.75 to 5.14.", "Debye temperature: 339 K, from a mean speed of 3.25 km/s, which is over the single crystal's directions and weights the slowest waves most.", "Cahill's model gives 0.68 W/(m K) at 300 K for the conductivity that its lattice would have as a glass, which is roughly the least that it could have.", "Slack's formula gives 11 W/(m K) at 300 K, for 16 atoms in the primitive cell and a Grüneisen parameter of 1.33, which is only guessed from Poisson's ratio, 0.21. No scattering of phonons was calculated."]}, "run_times": {"this_calculation": ["r²SCAN relaxation in a fixed cell for the elastic constants, 2 runs (16 atoms, 9×9×9 k-mesh, 4 steps): 5.5 to 6.8 min each on 16 vCPUs (Intel Xeon)."]}}